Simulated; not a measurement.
{"formula": "UMn4P2", "space_group": "P4_2/mnm", "property": "orbital make-up of the electronic states", "method": {"name": "r²SCAN, with Löwdin's projections of the states", "program": "our DFT code", "known_error": "In our tests on 61 crystals, our DFT code and VASP agreed within 0.05 eV on a centre and 1 point on a share nine times in ten, but another choice of orbitals often changes a share by 10 to 60% of itself, and typically moves a centre by 0.1 eV, or by 0.3 for an early metal's d and 0.7 for a metal's p."}, "notes": ["Our DFT code projects the states on free atoms' orbitals, made orthogonal by Löwdin's method, and our own script averages over energy, so counts and shares are approximate.", "A shell's centre is the mean energy of the middle 80% of its filled states, over all its element's atoms, and its marks are the means around their 10% and 90% points. Its count includes its share of the bonds, so a formally empty shell has one too.", "Energies are from the Fermi level, and states are counted down to −12 eV, or −17 for U 6d and P 3p. A shell may have gaps between its marks, so its centre is a mean and needn't be a level. Weight in a distant band can pull a mark far out, and the centre too.", "In reality the 5f states of U are much changed by spin–orbit coupling and by correlation, which are left out, so their figures are only a rough guide.", "Densities of states are of both spins, and are converged to about 5%, except beside narrow peaks and in dips. Those at the Fermi level are averaged over about 0.1 eV, so beside a steep edge they take in its tail.", "The rest of the states lies in shells that aren't named, such as most elements' outer s, or in no orbital, as between the atoms. Most metals' empty p shells aren't projected on, so their neighbours' counts and shares take in part of that weight.", "The d shell of U is wide enough to take in part of the neighbours' states, so its weight in the filled states and at the Fermi level can be too high.", "The remaining notes are on the crystal's structure and ground state.", "A partly filled 5f shell has several states in r²SCAN, and a calculation can end in one that is up to 0.1 eV per atom above the lowest, with another gap and another ranking of the magnetic orders. In our tests, r²SCAN's volumes for metals with moments on uranium ran from 4% too small to 7% too large.", "DFT can miss strong correlation in the 5f bands of uranium, so the real states at the Fermi level may be quite different.", "r²SCAN can give a metal moments that are too large, or that the real one lacks, and can choose the wrong order.", "r²SCAN's large moments on Mn made several metals' volumes over 5% too large in our tests."], "caution": "The crystal's structure or ground state is in some doubt; see the notes after the results.", "structure": {"cell": {"a": 7.559, "c": 3.687}, "sites": [["U", "2a", 0, 0, 0], ["Mn", "8i", 0.1656, 0.5787, 0], ["P", "4f", 0.2831, 0.2831, 0]], "relaxed_in": "r²SCAN", "starting_structure": "a calculated one from the Materials Project"}, "values": {"filled_shells": {"U 6d": {"electrons_per_atom": 3.0, "centre_eV": null, "lower_mark_eV": null, "upper_mark_eV": -0.7}, "U 5f": {"electrons_per_atom": 3.1, "centre_eV": -0.6, "lower_mark_eV": -2.4, "upper_mark_eV": -0.3}, "Mn 3d": {"electrons_per_atom": 5.7, "centre_eV": -3.03, "lower_mark_eV": -5.0, "upper_mark_eV": -1.0}, "P 3p": {"electrons_per_atom": 3.9, "centre_eV": -4.74, "lower_mark_eV": -6.6, "upper_mark_eV": -1.9}}, "states_at_the_fermi_level_per_eV_per_atom": 0.7, "mean_states_per_eV_per_atom_in_ranges_from_the_fermi_level": {"−1.5 to 0 eV": 0.77, "−0.3 to 0 eV": 0.62, "0 to 0.3 eV": 0.68, "0 to 1.5 eV": 1.16}, "shares_at_the_fermi_level_percent": {"Mn 3d": 63, "U 5f": 12, "U 6d": 11, "P 3p": 4, "the rest": 10}, "states_at_the_fermi_level_per_eV_per_atom_of_its_element": {"U 6d": 0.54, "U 5f": 0.59, "Mn 3d": 0.77, "P 3p": 0.093}}, "ground_state": {"method": "r²SCAN", "program": "our DFT code", "energy_above_hull_meV_per_atom": 0, "magnetic_order": "antiferromagnetic"}, "notes_on_the_results": {"notes": ["Part of U 6d lies far down, among the s bands, which pull its lower mark down to −9.8 eV, and can pull its centre too, which comes out at −3.54 eV, so neither is given as a value.", "Within 1.5 eV of the Fermi level the density of states, per eV and atom and averaged over about 0.1 eV, is highest (2.11) at the upper end of that range. Within 1.5 eV of the Fermi level it is lowest (0.52) at −1.00 eV.", "The remaining notes are on the crystal's structure and ground state.", "The ground state's moments on uranium are the spins alone, without the orbital moments that spin–orbit coupling brings. The real moments on uranium, and their order, may be quite different, and in many such metals they vanish."]}, "run_times": {"this_property": ["Our DFT code, r²SCAN single point with density of states (14 atoms, 250 k-points, 1,458-point k-mesh for the density of states, spin-polarised): 83 s on 16 vCPUs (AMD EPYC)."]}}